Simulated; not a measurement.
{"formula": "LaMg2Si2", "space_group": "I4/mmm", "property": "orbital make-up of the electronic states", "method": {"name": "r²SCAN, with Löwdin's projections of the states", "program": "our DFT code", "known_error": "In our tests on 61 crystals, our DFT code and VASP agreed within 0.05 eV on a centre and 1 point on a share nine times in ten, but another choice of orbitals often changes a share by 10 to 60% of itself, and typically moves a centre by 0.1 eV, or by 0.3 for an early metal's d and 0.7 for a metal's p."}, "notes": ["Our DFT code projects the states on free atoms' orbitals, made orthogonal by Löwdin's method, and our own script averages over energy, so counts and shares are approximate.", "A shell's centre is the mean energy of the middle 80% of its filled states, over all its element's atoms, and its marks are the means around their 10% and 90% points. Its count includes its share of the bonds, so a formally empty shell has one too.", "Energies are from the Fermi level, and states are counted down to −12 eV, or −17 for La 5d and Si 3p. A shell may have gaps between its marks, so its centre is a mean and needn't be a level. Weight in a distant band can pull a mark far out, and the centre too.", "Densities of states are of both spins, and are converged to about 5%, except beside narrow peaks and in dips. Those at the Fermi level are averaged over about 0.1 eV, so beside a steep edge they take in its tail.", "The rest of the states lies in shells that aren't named, such as most elements' outer s, or in no orbital, as between the atoms. Most metals' empty p shells aren't projected on, so their neighbours' counts and shares take in part of that weight.", "The d shell of La is wide enough to take in part of the neighbours' states, so its weight in the filled states and at the Fermi level can be too high.", "The f shell of La is empty in the free atom, so its count is mixed in from other states, and its weight in the filled states and at the Fermi level depends much on the projection."], "caution": "The crystal's structure or ground state is in some doubt; see the notes after the results.", "values": {"filled_shells": {"La 5d": {"electrons_per_atom": 2.4, "centre_eV": -2.17, "lower_mark_eV": -7.0, "upper_mark_eV": -0.2}, "La 4f": {"electrons_per_atom": 0.2, "centre_eV": -1.48, "lower_mark_eV": -4.7, "upper_mark_eV": -0.1}, "Si 3p": {"electrons_per_atom": 3.5, "centre_eV": -2.7, "lower_mark_eV": -5.4, "upper_mark_eV": -0.9}}, "states_at_the_fermi_level_per_eV_per_atom": 0.42, "mean_states_per_eV_per_atom_in_ranges_from_the_fermi_level": {"−1.5 to 0 eV": 0.37, "−0.3 to 0 eV": 0.54, "0 to 0.3 eV": 0.33, "0 to 1.5 eV": 0.39}, "shares_at_the_fermi_level_percent": {"La 5d": 41, "Si 3p": 30, "La 4f": 5, "the rest": 24}, "states_at_the_fermi_level_per_eV_per_atom_of_its_element": {"La 5d": 0.87, "La 4f": 0.11, "Si 3p": 0.32}}, "structure": {"cell": {"a": 4.341, "c": 11.466}, "sites": [["La", "2a", 0, 0, 0], ["Mg", "4d", 0, 0.5, 0.25], ["Si", "4e", 0, 0, 0.3947]], "relaxed_in": "r²SCAN", "starting_structure": "a calculated one from the Alexandria database"}, "ground_state": {"method": "r²SCAN", "program": "our DFT code", "energy_above_hull_meV_per_atom": 21, "magnetic_order": "none"}, "notes_on_the_results": {"notes": ["Within 1.5 eV of the Fermi level the density of states, per eV and atom and averaged over about 0.1 eV, is highest (0.81) at the upper end of that range. Within 1.5 eV of the Fermi level it is lowest (0.27) at +0.40 eV.", "The remaining notes are on the crystal's structure and ground state.", "The crystal lies 21 meV per atom above another structure of this formula, one from the Materials Project in space group P4/mmm."]}, "run_times": {"this_property": ["Our DFT code, r²SCAN single point with density of states (5 atoms, 9×9×9 k-mesh, 16×16×16 k-mesh for the density of states): 30 s on 4 vCPUs (AMD EPYC)."]}}